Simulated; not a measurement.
{"formula": "MnAl2", "space_group": "Pnma", "property": "Bader charges", "method": {"name": "r²SCAN, with Bader's analysis of the density", "program": "our DFT code", "known_error": "In our tests on over 100 crystals, our DFT code's and VASP's mean charges of an element differed by 0.01 e in the median, and by about 0.3 e at most, in perchlorates, where our DFT code's match a calculation with all the electrons."}, "notes": ["Sites are numbered by element in the order of the structure's list, and are given only where an element's atoms differ by 0.05 e or more.", "A Bader charge is not an oxidation state: in a salt it's usually smaller, and in an alloy it also counts how the atoms share the space.", "Our own script averages the atoms' charges, and gives any maximum of the density on a bond between two like atoms of a non-metal or metalloid to those atoms.", "Electrons between the atoms, as in an electride, count as an atom's unless the density has a maximum there.", "The remaining notes are on the crystal's structure and ground state.", "A non-collinear magnetic order, of which none was calculated, may be lower.", "r²SCAN can give a metal moments that are too large, or that the real one lacks, and can choose the wrong order."], "caution": "The crystal's structure or ground state is in some doubt; see the notes after the results.", "structure": {"cell": {"a": 5.36, "b": 3.859, "c": 8.222}, "sites": [["Mn", "4c", 0.1446, 0.25, 0.1027], ["Al", "4c", 0.1115, 0.25, 0.7678], ["Al", "4c", 0.1415, 0.25, 0.4285]], "relaxed_in": "r²SCAN", "starting_structure": "a calculated one from the Alexandria database"}, "values": {"mean_charges_e": {"Mn": -0.87, "Al": 0.43}, "charges_of_unlike_sites_e": {"Al1": 0.41, "Al2": 0.46}, "mean_basin_volumes_Å3": {"Mn": 17.4, "Al": 12.6}}, "ground_state": {"method": "r²SCAN", "program": "our DFT code", "energy_above_hull_meV_per_atom": 9, "magnetic_order": "antiferromagnetic"}, "notes_on_the_results": {"notes": ["The remaining notes are on the crystal's structure and ground state.", "Against the structure on which the magnetic orders were first compared, the lowest one's relaxation strains the crystal by up to 2.3% and shifts atoms by up to 0.12 Å."]}, "run_times": {"this_property": ["Our DFT code, r²SCAN single point with Bader charges (12 atoms, 540 k-points, spin-polarised): 47 s on 16 vCPUs (Intel Xeon)."]}}